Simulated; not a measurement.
{"formula": "Y3AuO", "space_group": "Cmcm", "property": "orbital make-up of the electronic states", "method": {"name": "r²SCAN, with Löwdin's projections of the states", "program": "our DFT code", "known_error": "In our tests on 61 crystals, our DFT code and VASP agreed within 0.05 eV on a centre and 1 point on a share nine times in ten, but another choice of orbitals often changes a share by 10 to 60% of itself, and typically moves a centre by 0.1 eV, or by 0.3 for an early metal's d and 0.7 for a metal's p."}, "notes": ["Our DFT code projects the states on free atoms' orbitals, made orthogonal by Löwdin's method, and our own script averages over energy, so counts and shares are approximate.", "A shell's centre is the mean energy of the middle 80% of its filled states, over all its element's atoms, and its marks are the means around their 10% and 90% points. Its count includes its share of the bonds, so a formally empty shell has one too.", "What a shell has below the lowest energy that is counted, as in the 2s bands of N, O and F, is left out, so its count can be short.", "Energies are from the Fermi level, and states are counted down to −12 eV. A shell may have gaps between its marks, so its centre is a mean and needn't be a level. Weight in a distant band can pull a mark far out, and the centre too.", "Densities of states are of both spins, and are converged to about 5%, except beside narrow peaks and in dips. Those at the Fermi level are averaged over about 0.1 eV, so beside a steep edge they take in its tail.", "The rest of the states lies in shells that aren't named, such as most elements' outer s, or in no orbital, as between the atoms. Most metals' empty p shells aren't projected on, so their neighbours' counts and shares take in part of that weight.", "The d shell of Y is wide enough to take in part of the neighbours' states, so its weight in the filled states and at the Fermi level can be too high.", "These states are calculated without spin–orbit coupling, which would split Au 5d."], "values": {"filled_shells": {"Y 4d": {"electrons_per_atom": 2.0, "centre_eV": -1.99, "lower_mark_eV": -5.7, "upper_mark_eV": -0.2}, "Au 5d": {"electrons_per_atom": 9.5, "centre_eV": -5.08, "lower_mark_eV": -5.5, "upper_mark_eV": -4.8}, "O 2p": {"electrons_per_atom": 4.9, "centre_eV": -5.61, "lower_mark_eV": -6.1, "upper_mark_eV": -4.7}}, "states_at_the_fermi_level_per_eV_per_atom": 0.79, "mean_states_per_eV_per_atom_in_ranges_from_the_fermi_level": {"−1.5 to 0 eV": 0.65, "−0.3 to 0 eV": 0.92, "0 to 0.3 eV": 0.57, "0 to 1.5 eV": 0.61}, "shares_at_the_fermi_level_percent": {"Y 4d": 80, "Au 5d": 3, "O 2p": 1, "the rest": 16}, "states_at_the_fermi_level_per_eV_per_atom_of_its_element": {"Y 4d": 1.05, "Au 5d": 0.11, "O 2p": 0.036}}, "structure": {"cell": {"a": 3.653, "b": 12.277, "c": 9.477}, "sites": [["Y", "4c", 0, 0.059, 0.25], ["Y", "8f", 0, 0.3724, 0.0592], ["Au", "4c", 0, 0.7516, 0.25], ["O", "4a", 0, 0, 0]], "relaxed_in": "r²SCAN", "starting_structure": "a calculated one from the Alexandria database"}, "ground_state": {"method": "r²SCAN", "program": "our DFT code", "energy_above_hull_meV_per_atom": 58, "magnetic_order": "none"}, "notes_on_the_results": {"notes": ["Within 1.5 eV of the Fermi level the density of states, per eV and atom and averaged over about 0.1 eV, is highest (0.95) at −0.15 eV. Within 1.5 eV of the Fermi level it is lowest (0.37) at −1.00 eV."]}, "run_times": {"this_property": ["Our DFT code, r²SCAN single point with density of states, 2 runs (10 atoms, 2,527-point k-mesh for the density of states, spin-polarised): 87 s (400 k-points) and 3.4 min (1,350 k-points) on 16 vCPUs (AMD EPYC)."]}}